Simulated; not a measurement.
{"formula": "PtGeSe4", "space_group": "C2/m", "property": "relaxed structure and formation energy", "method": {"name": "r²SCAN+rVV10", "program": "dft", "known_error": "On layered crystals in our tests, it missed measured formation enthalpies by 0.08 eV per atom and volumes by 1.9% on average. Its competing phases and elements may have used any of our builds. Put on one zero, their energies agreed within 0.13 meV per atom in nine of ten, but about one magnetic run in fifty ended in another state."}, "notes": ["A learned potential took the relaxation's first steps, and DFT finished it. No distortion of lower symmetry was looked for, except any that an order of spins or orbitals brings, so the crystal may be unstable against one.", "The values with spin–orbit coupling rest on a further run, with no atom moved. All the others leave it out.", "The hull is built from a list of measured and predicted phases of these elements, in the same method. Most of those were relaxed by a learned potential and then loosely by DFT, which in a few left the potential's cell as it was.", "In our tests the cohesive energies of 22 transition metals missed by 0.4 eV per atom on average, and a compound carries its elements' errors in proportion.", "A label such as Se1 counts that element's sites, in the structure's order.", "The formation energy is relative to fcc Pt, diamond Ge and trigonal Se.", "Our list of phases has no other structure of this formula, so none was compared."], "caution": "Some of these results are doubtful; see the notes after them.", "values": {"formation_energy_eV_per_atom": -0.373, "energy_above_hull_meV_per_atom": 0, "cohesive_energy_eV_per_atom": 3.87, "band_gap_eV": 0.71, "gap_is_direct": false, "least_direct_gap_eV": 1.01, "density_g_per_cm3": 7.26, "volume_Å3_per_atom": 22.23, "magnetic_order": "none", "formation_energy_with_spin_orbit_eV_per_atom": -0.37, "band_gap_with_spin_orbit_eV": 0.66, "least_direct_gap_with_spin_orbit_eV": 0.96, "dimensions_of_bonding": 2, "is_polar": false, "nearest_neighbours_Å": {"Pt–Se": 2.5, "Ge–Se": 2.53}, "neighbours": {"Pt": "6 Se at 2.50 Å [PtSe₆ octahedron, angles 86 to 94°]", "Ge": "6 Se (2 at 2.53 and 4 at 2.57 Å) [GeSe₆ octahedron, angles 87 to 93°]", "Se1": "1 Pt at 2.50 Å and 2 Ge at 2.57 Å", "Se2": "2 Pt at 2.50 Å and 1 Ge at 2.53 Å"}, "shortest_distances_of_other_pairs_Å": {"Pt–Ge": 3.64, "Pt–Pt": 3.66, "Ge–Ge": 3.66}, "lowest_mixture_of_other_formulas": [{"formula": "GeSe2", "space_group": "I-42d", "share_of_atoms": 0.5, "formation_energy_eV_per_atom": -0.301, "structure_is_from": "the Materials Project"}, {"formula": "PtSe2", "space_group": "P-3m1", "share_of_atoms": 0.5, "formation_energy_eV_per_atom": -0.443, "structure_is_from": "the Materials Project"}], "energy_above_that_mixture_meV_per_atom": -1}, "structure": {"cell": {"a": 11.786, "b": 3.66, "c": 6.29, "beta": 100.46}, "sites": [["Pt", "2a", 0, 0, 0], ["Ge", "2d", 0, 0.5, 0.5], ["Se", "4i", 0.124, 0, 0.368], ["Se", "4i", 0.382, 0, 0.1223]], "relaxed_in": "r²SCAN+rVV10", "before_relaxation": {"source": "a calculated one from the Alexandria database", "space_group": "C2/m", "cell": {"a": 12.403, "b": 3.711, "c": 6.376, "beta": 99.74}, "sites": [["Pt", "2a", 0, 0, 0], ["Ge", "2d", 0, 0.5, 0.5], ["Se", "4i", 0.1188, 0, 0.364], ["Se", "4i", 0.388, 0, 0.1247]]}}, "notes_on_the_results": {"notes": ["Through its 6 Se, Pt shares edges with 2 Pt and 4 Ge. Through its 6 Se, Ge shares edges with 4 Pt and 2 Ge.", "The strongest bonds, judged by their lengths, form layers, and the shortest contact between those is Se–Se at 3.62 Å.", "The relaxed crystal is itself among the listed phases, one from Alexandria.", "No moments survive from a start with parallel spins.", "The band gap is indirect, from Γ to the zone-boundary point k = (0.5, 0.5, −0.5). The least direct gap lies at Γ. Here k is in the reciprocal axes of the conventional cell.", "At its size, the gap in r²SCAN+rVV10 is typically 20 to 40% too narrow, by our tests, and can be under half the real one."]}, "run_times": {"relaxation_and_ground_state": ["The learned potential PET-MAD, first guess at the structure, which DFT may not use (6 atoms): 16 s on 4 vCPUs (AMD EPYC).", "r²SCAN+rVV10 single point, 3 runs (6 atoms): from 11 s (72 k-points, spin-polarised) to 20 s (288 k-points) on 4 vCPUs (AMD EPYC), summing to 46 s.", "r²SCAN+rVV10 relaxation, 2 runs (6 atoms): 11 s (128 k-points, 8 steps) and 16 s (288 k-points, 6 steps) on 16 vCPUs (AMD EPYC).", "r²SCAN+rVV10 single point with band energies (6 atoms, 200 k-points, bands at 282 k-points): 8 s on 16 vCPUs (AMD EPYC).", "r²SCAN+rVV10 single point with band energies, 2 runs (6 atoms, 200 k-points): 13 s (bands at 15 k-points) and 17 s (bands at 50 k-points) on 4 vCPUs (AMD EPYC).", "r²SCAN+rVV10+SOC single point with band energies (6 atoms, 96 k-points, bands at 11 k-points): 8 s on 16 vCPUs (AMD EPYC).", "Together these used 18 vCPU-minutes."]}}